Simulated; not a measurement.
{"material": "amorphous Al₃₈Nb₁₁Te₅₁ oxide", "family": "optical oxide films and glasses", "design": {"base": "Te", "second": "Al", "second_percent": 38, "third": "Nb", "third_percent": 11, "fourth": null, "fourth_percent": 0}, "nominal_atomic_percent": {"Al": 13.26, "Nb": 3.84, "O": 65.1, "Te": 17.8}, "method": "One cell of this glass, which learned potentials quenched from the melt and DFT then relaxed. One cell's values scatter about the glass's. Springs kept the hot anions from pairing. So fast a quench leaves more disorder than a real glass has, and the composition may really crystallise or unmix. VASP then calculated the cells in r²SCAN+rVV10 at one k-point, without spin. A cell counts as relaxed if no force is over 0.15 eV/Å. A learned potential proposes how the ions follow a strain or a field, and directions in which it slides are pinned. That can leave one cell's modulus a fifth too high. The moduli are Voigt's averages, an upper bound. Neighbours are counted within 1.32 times the cation's usual distance to its three nearest anions, and their means are over the cations. The mean bond length averages each kind of bond's median. The formation energy is from the elements' crystals and molecules, whose runs had their own cutoff and k-meshes, with no correction. The electrons' responses are plain r²SCAN's. The spectrum is of independent electrons on a finer mesh, with the empty bands raised by HSE06's shift. Tauc's line is fitted where α is 30,000 to 200,000 per cm, and no gap is given where it ends well below the cells' lowest transitions. The index is at 633 nm, from ε∞ in a finite field, with that spectrum's dispersion.", "check_against_measurements": {"summary": "Against measurements on dense films and bulk glasses of oxides and oxynitrides, this method's mean error, and its root-mean-square error in a change, were: density 1% low and 5% (45 cases); Young's modulus 18% low and 21% (29 cases); index 1% high and 3% (34 cases); dielectric constant κ 3% low and 37% (76 cases); Tauc gap 13% low and 23% (31 cases, and 1 with no value). Over amorphous materials of all sorts, they were 1% high and 2% for 50 bond lengths, and 1% high and 13% for 53 coordination numbers. No formation energy or thermal conductivity was compared.", "properties": {"density": {"bar": "met", "least_change_taken_as_resolved": "12%"}, "Young's modulus": {"bar": "missed, with an error in a change of 21% (23% among films), against a bar of 11% and 64% for predicting no change", "least_change_taken_as_resolved": "26%"}, "refractive index": {"bar": "missed, with an error in a change of 4.1% among films, against a bar of 3.5% and 19% for predicting no change", "least_change_taken_as_resolved": "7%"}, "dielectric constant κ": {"bar": "missed, with an error in a change of 37% (45% among films), against a bar of 15% and 90% for predicting no change", "least_change_taken_as_resolved": "57%"}, "Tauc gap": {"bar": "missed, with an error in a change of 23%, against a bar of 9% and 39% for predicting no change", "least_change_taken_as_resolved": "26%"}, "mean bond length": {"bar": "missed, with an error in a change of 2.7% among films, against a bar of 2% and 22% for predicting no change", "least_change_taken_as_resolved": "4%"}, "mean coordination number": {"bar": "missed, with an error in a change of 13% (15% among films), against a bar of 10% and 69% for predicting no change", "least_change_taken_as_resolved": "17%"}}}, "atoms_in_the_cell": {"Al": 12, "Nb": 4, "O": 64, "Te": 18}, "density_g_per_cm3": 4.769, "youngs_modulus_gpa": 77.102, "mean_coordination": 4.441, "mean_bond_length_angstrom": 1.911, "formation_energy_ev_per_atom": -1.987, "static_dielectric_constant": 14.392, "refractive_index": 2.02, "tauc_gap_ev": 3.534, "bulk_modulus_gpa": 50.74, "shear_modulus_gpa": 30.921, "electronic_dielectric_constant": 3.882, "hse06_gap_between_levels_at_gamma_ev": 3.414, "failures": [], "structure_from_the_learned_potential": {"cubic_cell_side_angstrom": 11.067, "positions_angstrom": {"Al": [[2.269, 9.06, 7.211], [9.046, 5.487, 0.61], [8.466, 2.835, 1.77], [2.647, 0.281, 2.306], [2.401, 8.937, 3.88], [2.315, 5.964, 7.707], [7.748, 8.52, 1.245], [0.7, 10.804, 5.123], [6.354, 1.708, 10.347], [2.541, 7.421, 1.329], [10.71, 7.681, 2.655], [6.914, 8.398, 4.406]], "Nb": [[10.85, 4.82, 3.6], [0.357, 7.435, 9.763], [5.194, 7.457, 6.945], [4.612, 3.789, 7.256]], "O": [[10.153, 5.989, 2.246], [7.526, 2.085, 9.083], [10.514, 10.091, 6.161], [1.258, 5.869, 3.776], [7.747, 6.824, 4.492], [1.001, 3.79, 2.222], [3.728, 9.99, 3.242], [9.88, 0.591, 10.155], [3.175, 3.125, 6.04], [10.358, 3.588, 9.054], [10.291, 0.75, 4.476], [3.271, 10.389, 0.842], [0.797, 6.15, 8.52], [8.185, 9.11, 5.414], [8.135, 5.002, 9.983], [10.451, 7.84, 4.381], [5.548, 5.121, 0.119], [1.837, 7.568, 10.819], [4.517, 5.719, 6.235], [1.859, 1.29, 0.859], [7.675, 6.758, 0.873], [6.201, 10.578, 7.453], [9.713, 3.189, 3.2], [0.711, 3.216, 4.686], [3.34, 10.378, 7.766], [1.329, 10.407, 10.101], [3.122, 7.526, 7.458], [0.779, 8.784, 8.15], [10.19, 6.539, 10.747], [1.49, 1.963, 9.292], [9.505, 8.601, 1.807], [8.131, 10.153, 0.496], [9.491, 1.19, 1.799], [1.517, 0.992, 6.104], [1.309, 4.319, 10.736], [4.779, 1.915, 7.793], [5.907, 3.654, 5.689], [3.521, 1.77, 2.749], [4.776, 2.158, 0.116], [7.816, 4.574, 1.839], [3.309, 4.634, 8.304], [10.239, 9.154, 10.009], [5.519, 8.515, 5.473], [7.27, 2.478, 3.247], [1.382, 8.163, 2.477], [8.867, 10.107, 8.046], [4.191, 7.928, 1.585], [1.354, 10.73, 3.4], [9.633, 3.754, 0.593], [9.821, 5.263, 5.142], [3.289, 7.438, 4.396], [6.711, 8.727, 2.721], [1.819, 5.473, 6.112], [1.873, 9.429, 5.519], [5.174, 8.45, 8.652], [6.177, 8.702, 0.092], [7.176, 2.154, 0.757], [5.959, 4.417, 8.542], [5.773, 0.057, 10.052], [6.804, 6.757, 7.363], [9.572, 1.808, 7.218], [5.139, 3.861, 2.381], [2.875, 5.733, 1.625], [6.278, 0.968, 5.222]], "Te": [[1.314, 2.812, 6.449], [6.196, 5.526, 1.886], [8.704, 3.192, 8.145], [8.759, 10.781, 6.274], [4.952, 9.639, 1.64], [0.051, 2.779, 10.619], [2.666, 0.669, 10.252], [6.537, 5.885, 9.646], [7.302, 2.51, 5.108], [6.599, 9.575, 9.369], [3.031, 5.614, 4.647], [10.974, 1.706, 3.031], [10.86, 10.554, 8.711], [9.253, 7.113, 5.617], [2.538, 3.961, 1.139], [9.968, 10.458, 0.665], [5.335, 1.965, 1.993], [4.654, 0.278, 6.69]]}}, "structure_relaxed_by_dft": {"cubic_cell_side_angstrom": 11.182, "positions_angstrom": {"Al": [[2.298, 9.188, 7.289], [9.129, 5.547, 0.573], [8.553, 2.877, 1.812], [2.679, 0.272, 2.321], [2.385, 9.073, 3.925], [2.372, 6.083, 7.766], [7.817, 8.598, 1.261], [0.742, 10.959, 5.166], [6.429, 1.66, 10.566], [2.538, 7.493, 1.349], [10.817, 7.764, 2.645], [7.01, 8.469, 4.443]], "Nb": [[11.002, 4.875, 3.565], [0.356, 7.521, 9.869], [5.253, 7.556, 7.021], [4.667, 3.854, 7.319]], "O": [[10.304, 6.055, 2.224], [7.563, 2.076, 9.277], [10.662, 10.22, 6.179], [1.299, 5.899, 3.805], [7.833, 6.885, 4.523], [1.031, 3.81, 2.221], [3.761, 10.058, 3.242], [9.97, 0.543, 10.276], [3.211, 3.237, 6.06], [10.411, 3.517, 9.168], [10.452, 0.788, 4.502], [3.318, 10.49, 0.857], [0.88, 6.261, 8.63], [8.307, 9.176, 5.441], [8.202, 5.082, 10.087], [10.538, 7.892, 4.372], [5.66, 5.137, 0.137], [1.794, 7.688, 10.973], [4.565, 5.819, 6.292], [1.868, 1.264, 0.89], [7.763, 6.821, 0.897], [6.226, 10.752, 7.579], [9.873, 3.216, 3.197], [0.739, 3.287, 4.718], [3.359, 10.526, 7.832], [1.319, 10.54, 10.218], [3.172, 7.654, 7.525], [0.808, 8.91, 8.259], [10.293, 6.589, 10.817], [1.483, 1.988, 9.476], [9.607, 8.666, 1.78], [8.211, 10.255, 0.536], [9.587, 1.207, 1.834], [1.581, 1.065, 6.097], [1.26, 4.327, 10.856], [4.767, 1.964, 7.822], [5.996, 3.71, 5.813], [3.563, 1.769, 2.745], [4.85, 2.124, 0.201], [7.921, 4.63, 1.844], [3.363, 4.74, 8.342], [10.361, 9.248, 10.132], [5.625, 8.579, 5.532], [7.386, 2.604, 3.339], [1.39, 8.233, 2.518], [9.025, 10.093, 8.075], [4.205, 7.994, 1.561], [1.414, 10.805, 3.451], [9.722, 3.799, 0.586], [9.925, 5.323, 5.089], [3.269, 7.566, 4.453], [6.791, 8.789, 2.749], [1.862, 5.618, 6.158], [1.898, 9.563, 5.591], [5.229, 8.581, 8.735], [6.267, 8.782, 0.066], [7.269, 2.156, 0.829], [5.996, 4.443, 8.66], [5.81, 0.029, 10.207], [6.824, 6.798, 7.482], [9.566, 1.704, 7.385], [5.21, 3.918, 2.399], [2.838, 5.78, 1.556], [6.328, 1.035, 5.276]], "Te": [[1.373, 2.879, 6.442], [6.296, 5.563, 1.893], [8.743, 3.111, 8.28], [8.893, 10.819, 6.335], [4.957, 9.701, 1.659], [0.011, 2.798, 10.752], [2.646, 0.681, 10.393], [6.582, 5.906, 9.746], [7.377, 2.549, 5.192], [6.628, 9.679, 9.491], [3.079, 5.743, 4.712], [11.076, 1.712, 3.027], [10.962, 10.636, 8.835], [9.365, 7.133, 5.603], [2.527, 4.007, 1.109], [10.04, 10.559, 0.676], [5.382, 2.013, 2.074], [4.698, 0.297, 6.775]]}}, "run_times": ["melt and quench on the learned potential PET-MAD-S 1.6 (with VASP's single points, to correct its pressure), 6 runs (97 to 103 atoms): 7,040 to 8,413 s each on 4 vCPUs (AMD EPYC).", "r²SCAN+rVV10 relaxation in VASP, 6 runs (97 to 103 atoms): 394 to 652 s each on 16 vCPUs (AMD EPYC, Intel Xeon).", "r²SCAN response to a field in VASP, 4 runs (98 to 103 atoms): 897 to 2,662 s each on 16 vCPUs (AMD EPYC, Intel Xeon).", "r²SCAN+rVV10 force constants in VASP, 4 runs (98 to 103 atoms): 694 to 852 s each on 16 vCPUs (AMD EPYC).", "r²SCAN+rVV10 elastic constants in VASP, 6 runs (97 to 103 atoms): 616 to 1,118 s each on 16 vCPUs (AMD EPYC, Intel Xeon).", "HSE06 levels in VASP, 4 runs (98 to 103 atoms): 165 to 258 s each on 16 vCPUs (AMD EPYC, Intel Xeon).", "r²SCAN optical spectrum in VASP, 4 runs (98 to 103 atoms): 518 to 985 s each on 16 vCPUs (AMD EPYC, Intel Xeon)."]}